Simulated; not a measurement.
{"formula": "Ti6MoCo5", "space_group": "Immm", "property": "relaxed structure and formation energy", "method": {"name": "r²SCAN", "program": "dft", "known_error": "On magnetic metals in our tests, it missed measured formation enthalpies by 0.08 eV per atom and volumes by 2% on average. Its competing phases and elements may have used any of our builds. Put on one zero, their energies agreed within 0.13 meV per atom in nine of ten, but about one magnetic run in fifty ended in another state."}, "notes": ["A learned potential took the relaxation's first steps, and DFT finished it. No distortion of lower symmetry was looked for, except any that an order of spins or orbitals brings, so the crystal may be unstable against one.", "The hull is built from a list of measured and predicted phases of these elements, in the same method. Most of those were relaxed by a learned potential and then loosely by DFT, which in a few left the potential's cell as it was.", "In our tests the cohesive energies of 22 transition metals missed by 0.4 eV per atom on average, and a compound carries its elements' errors in proportion.", "The states at the Fermi level are averaged over about 0.1 eV.", "A label such as Ti1 counts that element's sites, in the structure's order.", "The formation energy is relative to ω-Ti (lower in r²SCAN than its usual form), bcc Mo and ferromagnetic fcc Co (lower in r²SCAN than its usual form).", "Our list of phases has no other structure of this formula, so none was compared.", "r²SCAN puts the magnetic metals Cr, Fe and Co too low in energy beside many of their compounds, so one that has been made can seem unstable, most of all where that element is among its competing phases. In our tests, the formation energies of CoSb, Co₂P, Zr₂Co, HfCo₂, FeGe, FeSi and Cr₃Si lay about 0.1 to 0.2 eV per atom above measured ones, but those of Pt's alloys with Cr or Fe (CrPt₃, FePt, FePt₃ and Fe₃Pt) lay about as far below.", "r²SCAN can give a metal moments that are too large, or that the real one lacks, and can choose the wrong order."], "structure": {"cell": {"a": 4.263, "b": 6.022, "c": 12.788}, "sites": [["Ti", "4g", 0, 0.2533, 0], ["Ti", "8l", 0, 0.2486, 0.332], ["Mo", "2b", 0, 0.5, 0.5], ["Co", "2c", 0.5, 0.5, 0], ["Co", "4i", 0, 0, 0.1687], ["Co", "4j", 0.5, 0, 0.3318]], "relaxed_in": "r²SCAN", "before_relaxation": {"source": "a calculated one from the Alexandria database", "space_group": "Immm", "cell": {"a": 4.245, "b": 6.027, "c": 12.725}, "sites": [["Ti", "4g", 0, 0.2548, 0], ["Ti", "8l", 0, 0.2474, 0.3316], ["Mo", "2b", 0, 0.5, 0.5], ["Co", "2c", 0.5, 0.5, 0], ["Co", "4i", 0, 0, 0.1688], ["Co", "4j", 0.5, 0, 0.3304]]}}, "values": {"formation_energy_eV_per_atom": -0.35, "energy_above_hull_meV_per_atom": 10, "cohesive_energy_eV_per_atom": 5.13, "band_gap_eV": 0.0, "states_at_fermi_level_per_eV_per_atom": 0.5, "unenhanced_sommerfeld_coefficient_mJ_per_K2_per_mol_of_atoms": 1.19, "density_g_per_cm3": 6.86, "volume_Å3_per_atom": 13.68, "magnetic_order": "ferromagnetic", "kind_of_order_is_decided_in_this_method": true, "net_moment_μB_per_formula_unit": 3.05, "dimensions_of_bonding": 3, "is_polar": false, "nearest_neighbours_Å": {"Ti–Co": 2.57, "Ti–Mo": 2.62}, "neighbours": {"Ti1": "6 Co (2 at 2.60, 2 at 2.61 and 2 at 2.64 Å), 2 Mo at 2.62 Å and 6 Ti (1 at 2.97, 4 at 3.03 and 1 at 3.05 Å)", "Ti2": "7 Co at 2.57 to 2.62 Å, 1 Mo at 2.63 Å and 6 Ti (3 at 2.99 and 3 at 3.03 Å)", "Mo": "8 Ti (4 at 2.62 and 4 at 2.63 Å) and 6 Co (2 at 3.01 and 4 at 3.03 Å)", "Co1": "8 Ti (4 at 2.60 and 4 at 2.62 Å), 2 Mo at 3.01 Å and 4 Co at 3.03 Å", "Co2": "8 Ti (2 at 2.57, 4 at 2.61 and 2 at 2.64 Å), 4 Co (2 at 2.98 and 2 at 3.01 Å) and 2 Mo at 3.03 Å", "Co3": "8 Ti (2 at 2.58 and 6 at 2.61 Å) and 6 Co (2 at 2.98, 2 at 3.01 and 2 at 3.03 Å)"}, "lowest_mixture_of_other_formulas": [{"formula": "TiCo", "space_group": "Pm-3m", "share_of_atoms": 0.833, "formation_energy_eV_per_atom": -0.408, "structure_is_from": "the Materials Project"}, {"formula": "Ti3Mo2", "space_group": "R-3m", "share_of_atoms": 0.104, "formation_energy_eV_per_atom": -0.101, "structure_is_by_analogy": true}, {"formula": "TiMo2", "space_group": "I4/mmm", "share_of_atoms": 0.062, "formation_energy_eV_per_atom": -0.147, "structure_is_from": "OQMD"}], "energy_above_that_mixture_meV_per_atom": 10}, "notes_on_the_results": {"notes": ["The relaxed crystal is itself among the listed phases, one from Alexandria."]}, "run_times": {"relaxation_and_ground_state": ["The learned potential PET-OMat, first guess at the structure, which DFT may not use (12 atoms): 8 s on 4 vCPUs (AMD EPYC).", "r²SCAN single point, 13 runs: from 13 s (12 atoms, 243 k-points, light settings) to 2.3 min (24 atoms, 160 k-points, spin-polarised, light settings) on 4 vCPUs, summing to 12 min.", "r²SCAN single point, 12 runs (spin-polarised): from 9 s (12 atoms, 480 k-points, light settings) to 2.0 min (24 atoms, 216 k-points, light settings) on 16 vCPUs, summing to 11 min.", "r²SCAN single point, 2 runs (24 atoms, spin-polarised, light settings): 4 s (200 k-points) and 5 s (216 k-points) on one H100 GPU.", "r²SCAN relaxation, 3 runs (spin-polarised, 5 steps): from 15 s (12 atoms, 243 k-points) to 70 s (24 atoms, 5×5×5 k-mesh) on 16 vCPUs (AMD EPYC), summing to 2.3 min.", "r²SCAN single point (12 atoms, 243 k-points, spin-polarised, light settings): 2.6 min on 4 vCPUs (Intel Xeon Platinum 8259CL).", "r²SCAN single point, 3 runs (spin-polarised, light settings): from 52 s (12 atoms, 243 k-points) to 9.4 min (24 atoms, 240 k-points) on 16 vCPUs, summing to 12 min.", "r²SCAN single point, 2 runs (24 atoms, spin-polarised, light settings): 5.5 min (160 k-points) and 6.5 min (240 k-points) on 32 vCPUs.", "r²SCAN single point, with its SCF unconverged, 4 runs (spin-polarised, light settings): from 3.4 min (12 atoms, 243 k-points) to 52 min (24 atoms, 240 k-points) on 4 vCPUs (Intel Xeon), summing to 83 min.", "r²SCAN single point, with its SCF unconverged (24 atoms, 160 k-points, spin-polarised, light settings): 7.5 min on 16 vCPUs (AMD EPYC).", "r²SCAN single point with band energies (12 atoms, 540 k-points, bands at 210 k-points, spin-polarised): 4 s on one H100 GPU.", "Together these used 22 vCPU-hours and 13 s of an H100."]}}